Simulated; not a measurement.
{"formula": "BaPdZn2Ga", "space_group": "P4/mmm", "property": "optical response and colour of a metal", "method": {"name": "r²SCAN", "program": "dft", "known_error": "In our tests on 21 metals, its reflectance near 633 nm missed the measured one by 4 percentage points in the median, but by 19 to 28 in copper, TiN and AuAl₂, and in an earlier test by 38 in VN."}, "notes": ["The spectrum is that of independent particles, without local fields or spin–orbit coupling. The free electrons' damping isn't calculated, but taken as 0.1 eV. The transitions between bands are smeared by 0.1 eV, and their lifetimes, which would smooth peaks and dips, are left out.", "A reflectance is a flat surface's at normal incidence, and the colour is that of its mirror reflection in daylight. They and ε are means over polarisations. The film is free-standing and has that mean ε, and the sunlight is AM1.5G. The sphere is far smaller than the wavelength, and a value for a range is a mean over photon energy.", "These are the figures of the magnetic order that is given, and can change much with that order. The plasma energy and colour can be far off if the moments are false.", "The lowest plasmon is taken as the first energy at which ε₁ rises through zero with an ε₂ under 2, or under 5 if that zero is sharp. The strongest peak of energy loss can lie far higher. Over 8 eV ε₁ often grazes zero, so the plasmon can be many eV wide, and another zero could have counted. Its energy hasn't been tested against measurement."], "caution": "The crystal's structure or ground state is in some doubt; see the notes after the results.", "structure": {"cell": {"a": 4.912, "c": 4.826}, "sites": [["Ba", "1a", 0, 0, 0], ["Pd", "1d", 0.5, 0.5, 0.5], ["Zn", "2e", 0, 0.5, 0.5], ["Ga", "1c", 0.5, 0.5, 0]], "relaxed_in": "r²SCAN", "starting_structure": "a calculated one from the Alexandria database"}, "values": {"unscreened_plasma_energy_of_free_electrons_eV": 3.79, "least_unscreened_plasma_energy_over_polarisations_eV": 3.45, "polarisation_of_plasmon_and_onset": "along c", "lowest_plasmon_eV": 10.89, "interband_onset_eV": null, "reflectance_percent": {"450 nm": 58, "550 nm": 57, "633 nm": 55, "650 nm": 54}, "permittivity_at_633_nm": {"ε1": 3.9, "ε2": 24}, "interband_ε2": {"0.5 eV": 8.8, "0.75 eV": 12, "1 eV": 16, "1.25 eV": 15, "1.5 eV": 17, "2 eV": 23, "3 eV": 11, "5 eV": 5.0}, "colour_CIELAB": {"L*": 80, "a*": -1, "b*": -2, "C*": 2}, "sunlight_absorbed_by_an_opaque_piece_percent": 47, "daylight_through_a_10_nm_film_percent": 20, "width_of_hyperbolic_range_eV": 0.0, "absorption_of_a_small_sphere_in_water_um2_per_um3": {"400 to 700 nm": 15, "700 to 1350 nm": 5.2}, "mean_interband_ε2_from_800_to_2500_nm": 14}, "ground_state": {"method": "r²SCAN", "program": "dft", "energy_above_hull_meV_per_atom": 121, "magnetic_order": "ferromagnetic", "kind_of_order_is_decided_in_this_method": false}, "notes_on_the_results": {"notes": ["The free electrons' plasma energy is 3.79 eV (3.5 across c and 4.4 along c). The plasmon is given for light polarised along c, where the crystal conducts best. That polarisation's ε₁ first rises through zero at 0.83 eV, but with an ε₂ of 18 that is too damped to count as a plasmon. The lowest zero that is sharp, or has little loss, is the plasmon at 10.89 eV.", "Up to 8 eV, the mean ε₂ of the transitions between bands has a local peak of 24 at 1.9 eV. For light polarised along c, the ε₂ of the transitions between bands is already over 1 at 0.3 eV, the lowest energy that is looked at, so no onset is given. A clear window, in which it stays under 1 just above the plasmon, is looked for only where the plasmon lies under 5 eV.", "At 633 nm, by axis, ε is 9.3 + 21i across c and −7.0 + 29i along c. Depending on the polarisation, it reflects 50% across c and 64% along c, a contrast of 14 points.", "The absorption of a small sphere of it in water has no strong, clear peak between 0.5 and 5 eV, but rises to 92 μm² per μm³ by 5 eV. The sphere's plasmon needs ε₁ near −3.5 and a small ε₂.", "From 1.84 eV to 2.34 eV, ε₁ is negative for one polarisation and positive for another, and that is the widest of several such stretches. But to count as hyperbolic it has to be larger in size than ε₂ in both, and no such range is 0.05 eV wide. Within that stretch it comes nearest at 2.07 eV, where ε is 7.8 + 23i across c and −8.1 + 24i along c.", "The remaining notes are on the crystal's structure and ground state.", "The magnetic order is undecided, since the lowest states are too close to rank with confidence. DFT often gives a metal weak moments that the real one lacks, so this one's may not be real."]}, "run_times": {"this_property": ["r²SCAN single point with independent-particle optics (5 atoms, 686 k-points, 78 bands, k·p interpolation between the k-points, spin-polarised): 2.4 min on 4 vCPUs (Intel Xeon)."]}}